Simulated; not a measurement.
{"formula": "ScRuIn", "space_group": "I4mm", "property": "band gap under pressure", "method": {"name": "r²SCAN, from cells of slightly less and more volume with the shape and atoms relaxed, at 0 K", "program": "our DFT code", "known_error": "In our tests of r²SCAN on nine mostly stiff crystals without moments, the gap's dE/d ln V was on average 1.0 eV from the measured one and its dE/dP 7 meV per GPa, though a soft crystal's error per GPa can be many times that."}, "notes": ["The remaining notes are on the crystal's structure and ground state.", "In an intermetallic compound, boride, carbide or silicide of a transition metal, the gap in r²SCAN can be too wide as well as too narrow."], "caution": "Some of these results are doubtful; see the notes after them.", "values": {"gap_slope_with_pressure_meV_per_GPa": 5.6, "gap_slope_with_log_volume_eV": -0.68, "least_direct_gap_slope_with_log_volume_eV": -0.47, "hydrostatic_bulk_modulus_GPa": 123}, "structure": {"cell": {"a": 3.363, "c": 9.593}, "sites": [["Sc", "2a", 0, 0, 0], ["Ru", "2a", 0, 0, 0.3579], ["In", "2a", 0, 0, 0.6947]], "relaxed_in": "r²SCAN", "starting_structure": "a calculated one from the Alexandria database"}, "ground_state": {"method": "r²SCAN", "program": "our DFT code", "energy_above_hull_meV_per_atom": 0, "band_gap_eV": 0.28, "magnetic_order": "none"}, "repeats": [{"of": "a calculation under pressure", "report": ["This is VASP's calculation of the response to pressure, in r²SCAN, after the crystal was relaxed again.", "Under pressure: with 1% less and more volume (steps of 0.01 in ln V), and the shape and atoms relaxed, the pressure changes by +1.26 and −1.21 GPa, which is a bulk modulus of 123 GPa.", "The r²SCAN gap changes by +7 meV when squeezed and by −7 meV when stretched, so dE/d ln V is −0.69 eV and dE/dP is 5.6 meV per GPa.", "The least direct gap changes by +5 meV when squeezed and by −5 meV when stretched, so its dE/d ln V is −0.49 eV and its dE/dP is 3.9 meV per GPa.", "To allow for noise, this repeat takes a kink 1.5 times as large as a first run would. It may leave a strained cell's shape less fully relaxed, and doesn't refine its search for the band edges."], "run_times": {"this_calculation": ["The learned potential PET-OMat, finite-difference Hessian to precondition DFT's relaxation, 4 runs (3 atoms): 13 to 14 s each on 4 vCPUs (AMD EPYC), summing to 53 s."]}}], "notes_on_the_results": {"notes": ["With 1% less and more volume (steps of 0.01 in ln V), and the shape and atoms relaxed, the pressure changes by +1.26 and −1.20 GPa, which is a bulk modulus of 123 GPa. Each 1% of volume changes a by 0.24% and c by 0.53%.", "The r²SCAN gap changes by +7 meV when squeezed and by −7 meV when stretched, so dE/d ln V is −0.68 eV and dE/dP is 5.6 meV per GPa.", "The least direct gap changes by +5 meV when squeezed and by −5 meV when stretched, so its dE/d ln V is −0.47 eV and its dE/dP is 3.9 meV per GPa.", "A slope of under 1 eV in the volume is within the method's error, so even its sign is unsure."]}, "run_times": {"this_property": ["Our DFT code, r²SCAN relaxation in a fixed cell, 5 runs (3 atoms, 800 k-points): from 8 s (1 step) to 10 s (3 steps) on 4 vCPUs (AMD EPYC), summing to 44 s.", "Our DFT code, r²SCAN single point with band energies, 3 runs (3 atoms, 400 k-points, bands at 189 k-points): 8 s each on 4 vCPUs (AMD EPYC), summing to 24 s.", "Together these used 4.5 vCPU-minutes."]}}